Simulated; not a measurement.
{"series": "cyclo[C(CHCH)CH(O)CHCHCHCH]* → cyclo[C(CHC)CH(O)CHCHCHCH]* + H*, on the clean faces of conductors", "what_changes": "the face", "about": "These values are gathered from the members' own records, and the series may have further members that aren't given here. A pair of members is compared in the methods that have both. The methods disagree on it if two put it in opposite orders, each by more than any stated margin, and it's otherwise too close to tell if one is within that margin. Signs are counted likewise. A percentage is null where the mean size is within the margin. Agreement between methods doesn't show that they're right.", "quantities": [{"quantity": "the reaction's energy, in eV", "methods_and_checks": ["Plane-wave PAW DFT. rev-vdW-DF2 made the structures and vibrations, from starts that learned potentials proposed, and r²SCAN+rVV10, optB88-vdW and RPBE are single points on those structures. optB88-vdW is close kin to rev-vdW-DF2, so their agreement shows little, and RPBE has no dispersion, so it binds large fragments too weakly. A star marks what is adsorbed. Each fragment is alone in its cell on a clean face, where a film that grows is crowded and rough. Energies are electronic, with no zero-point energy unless they say so. Against 9 binding energies of H, O and small molecules on Ru, Rh and Ir, derived from measurements, the mean absolute error was 0.33 eV (29% of the mean size) in rev-vdW-DF2, 0.49 (43%) in r²SCAN+rVV10, 0.33 (29%) in optB88-vdW and 0.29 (25%) in RPBE. In rev-vdW-DF2, all of them were too strong. RPBE's error is mostly that of NH₃ and two alkanes, which it binds too weakly or not at all. In rev-vdW-DF2, 7 differences between them of over 0.2 eV (0.61 on average) were 25% off, and 100% had the right sign. So rev-vdW-DF2 missed our pass mark (0.2 eV and 25%, with differences under 50% off and 85% right in sign). Trends between faces are barely tested. No measured case had a halogen, a precursor or a large ligand, or was on Mo or a compound."], "members": [{"member": "Ru(10-11)", "rev-vdW-DF2": -0.42, "r²SCAN+rVV10": -0.5, "optB88-vdW": -0.35, "RPBE": -0.42}, {"member": "Ru(10-15)", "rev-vdW-DF2": -0.8, "r²SCAN+rVV10": -0.85, "optB88-vdW": -0.81, "RPBE": -0.83}], "agreement": {"margin": 0.05, "all methods but RPBE": {"on_each_member's_sign": {"agree": 2, "disagree": 0}, "on_each_pair's_order": {"agree": 1, "disagree": 0}}, "all methods": {"on_each_member's_sign": {"agree": 2, "disagree": 0}, "on_each_pair's_order": {"agree": 1, "disagree": 0}}, "r²SCAN+rVV10 against rev-vdW-DF2": {"on_each_member's_sign": {"agree": 2, "disagree": 0}, "on_each_pair's_order": {"agree": 1, "disagree": 0}, "mean_difference": -0.065, "mean_absolute_difference_as_percent_of_the_mean_size": 10.7, "mean_absolute_difference_in_changes_between_members_as_percent_of_their_mean_size": 7.9}, "optB88-vdW against rev-vdW-DF2": {"on_each_member's_sign": {"agree": 2, "disagree": 0}, "on_each_pair's_order": {"agree": 1, "disagree": 0}, "mean_difference": 0.03, "mean_absolute_difference_as_percent_of_the_mean_size": 6.6, "mean_absolute_difference_in_changes_between_members_as_percent_of_their_mean_size": 21.1}, "RPBE against rev-vdW-DF2": {"on_each_member's_sign": {"agree": 2, "disagree": 0}, "on_each_pair's_order": {"agree": 1, "disagree": 0}, "mean_difference": -0.015, "mean_absolute_difference_as_percent_of_the_mean_size": 2.5, "mean_absolute_difference_in_changes_between_members_as_percent_of_their_mean_size": 7.9}}}, {"quantity": "the barrier, as the rise from the reactants to the highest of them, the top and the products, in eV", "methods_and_checks": ["Plane-wave PAW DFT. rev-vdW-DF2 made the structures and vibrations, from starts that learned potentials proposed, and r²SCAN+rVV10, optB88-vdW and RPBE are single points on those structures. optB88-vdW is close kin to rev-vdW-DF2, so their agreement shows little, and RPBE has no dispersion, so it binds large fragments too weakly. A star marks what is adsorbed. Each fragment is alone in its cell on a clean face, where a film that grows is crowded and rough. Energies are electronic, with no zero-point energy unless they say so. Against 15 barriers of small molecules on Ru, Rh, Ir and NiAl, derived from measurements (three are those of functionals that match molecular beams, one of them RPBE), the mean absolute error was 0.41 eV (46% of the mean size) in rev-vdW-DF2, 0.50 (55%) in r²SCAN+rVV10, 0.35 (39%) in optB88-vdW and 0.16 (18%) in RPBE. On average rev-vdW-DF2 put the 7 from the gas 0.56 eV (77%) too low, the 5 splittings on the surface 0.29 eV (31%) too low and the 3 recombinations 0.28 eV (22%) too high. In rev-vdW-DF2, 29 differences between them of over 0.2 eV (0.87 on average) were 58% off, and 86% had the right sign. So rev-vdW-DF2 missed our pass mark (0.2 eV and 25%, with differences under 50% off and 85% right in sign). RPBE met it. Trends between faces are barely tested. No measured case had a halogen, a precursor or a large ligand, or was on Mo or a silicide."], "members": [{"member": "Ru(10-11)", "rev-vdW-DF2": 0.45, "r²SCAN+rVV10": 0.45, "optB88-vdW": 0.49, "RPBE": 0.45}, {"member": "Ru(10-15)", "rev-vdW-DF2": 0.05, "r²SCAN+rVV10": 0.06, "optB88-vdW": 0.06, "RPBE": 0.04}], "agreement": {"margin": 0.05, "all methods but RPBE": {"on_each_member's_sign": {"agree": 1, "disagree": 0, "too_close_to_tell": 1}, "on_each_pair's_order": {"agree": 1, "disagree": 0}}, "all methods": {"on_each_member's_sign": {"agree": 1, "disagree": 0, "too_close_to_tell": 1}, "on_each_pair's_order": {"agree": 1, "disagree": 0}}, "r²SCAN+rVV10 against rev-vdW-DF2": {"on_each_member's_sign": {"agree": 1, "disagree": 0, "too_close_to_tell": 1}, "on_each_pair's_order": {"agree": 1, "disagree": 0}, "mean_difference": 0.005, "mean_absolute_difference_as_percent_of_the_mean_size": 2.0, "mean_absolute_difference_in_changes_between_members_as_percent_of_their_mean_size": 2.5}, "optB88-vdW against rev-vdW-DF2": {"on_each_member's_sign": {"agree": 1, "disagree": 0, "too_close_to_tell": 1}, "on_each_pair's_order": {"agree": 1, "disagree": 0}, "mean_difference": 0.025, "mean_absolute_difference_as_percent_of_the_mean_size": 10.0, "mean_absolute_difference_in_changes_between_members_as_percent_of_their_mean_size": 7.5}, "RPBE against rev-vdW-DF2": {"on_each_member's_sign": {"agree": 1, "disagree": 0, "too_close_to_tell": 1}, "on_each_pair's_order": {"agree": 1, "disagree": 0}, "mean_difference": -0.005, "mean_absolute_difference_as_percent_of_the_mean_size": 2.0, "mean_absolute_difference_in_changes_between_members_as_percent_of_their_mean_size": 2.5}}}]}